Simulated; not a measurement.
{"formula": "LuCu2O4", "space_group": "C2/c", "property": "Raman spectrum", "method": {"name": "harmonic modes at Γ, from force constants by displacements in r²SCAN", "program": "The DFT code, with our own scripts for the modes and their symmetries", "known_error": "In our tests on 11 magnets with a gap, ten of them with a U, half of 62 measured Raman lines were met within 1.2%, and nine in ten within 3.8%."}, "notes": ["Only a few kinds of bond are examined in naming a mode's motion, so it may also stretch others.", "Scattering by magnons is left out.", "The remaining notes are on the crystal's structure and ground state.", "r²SCAN can choose the wrong magnetic order, or give one to a crystal that really has none."], "caution": "The crystal's structure or ground state is in some doubt; see the notes after the results.", "values": {"lines_allowed_by_symmetry": 15, "strongest_line_cm-1": null, "strongest_line_percent_of_area": null, "strongest_line_efficiency_1e-9_per_cm_per_sr": null, "total_efficiency_1e-9_per_cm_per_sr": null, "lines": [{"frequency_cm-1": 136, "symmetry": "Bg", "kinetic_energy_and_motion": "Lu 99%"}, {"frequency_cm-1": 142, "symmetry": "Bg", "kinetic_energy_and_motion": "Lu 99%"}, {"frequency_cm-1": 148, "symmetry": "Ag", "kinetic_energy_and_motion": "Lu 100%"}, {"frequency_cm-1": 305, "symmetry": "Ag", "kinetic_energy_and_motion": "O 100%"}, {"frequency_cm-1": 333, "symmetry": "Bg", "kinetic_energy_and_motion": "O 99%"}, {"frequency_cm-1": 343, "symmetry": "Bg", "kinetic_energy_and_motion": "O 100%"}, {"frequency_cm-1": 345, "symmetry": "Ag", "kinetic_energy_and_motion": "O 100%"}, {"frequency_cm-1": 404, "symmetry": "Bg", "kinetic_energy_and_motion": "O 100%; stretches Cu–O"}, {"frequency_cm-1": 449, "symmetry": "Ag", "kinetic_energy_and_motion": "O 100%; stretches Cu–O"}, {"frequency_cm-1": 488, "symmetry": "Bg", "kinetic_energy_and_motion": "O 100%"}, {"frequency_cm-1": 518, "symmetry": "Ag", "kinetic_energy_and_motion": "O 100%; stretches Cu–O"}, {"frequency_cm-1": 536, "symmetry": "Ag", "kinetic_energy_and_motion": "O 100%; stretches Cu–O"}, {"frequency_cm-1": 540, "symmetry": "Bg", "kinetic_energy_and_motion": "O 100%; stretches Cu–O"}, {"frequency_cm-1": 557, "symmetry": "Bg", "kinetic_energy_and_motion": "O 100%; stretches Cu–O"}, {"frequency_cm-1": 609, "symmetry": "Ag", "kinetic_energy_and_motion": "O 100%; stretches Cu–O"}], "optical_modes_by_where_symmetry_allows_them": {"Raman": "7Ag + 8Bg", "infrared": "12Au + 12Bu"}}, "structure": {"cell": {"a": 7.741, "b": 9.492, "c": 5.531, "beta": 133.64}, "sites": [["Lu", "4e", 0, 0.3752, 0.25], ["Cu", "4a", 0, 0, 0], ["Cu", "4c", 0.25, 0.25, 0], ["O", "8f", 0.1563, 0.1794, 0.2028], ["O", "8f", 0.2055, 0.4258, 0.0965]], "relaxed_in": "r²SCAN", "starting_structure": "a guess, made by putting other elements into another crystal's structure, and relaxing or resizing it with learned potentials"}, "ground_state": {"method": "r²SCAN", "program": "dft", "energy_above_hull_meV_per_atom": 0, "magnetic_order": "antiferromagnetic"}, "notes_on_the_results": {"notes": ["The lines' areas aren't calculated. The DFT code gives a magnet's only in a GGA, and in PBEsol without a U this one has no gap, or almost none.", "A separate calculation of its harmonic spectrum, by frozen waves, found no imaginary mode at its own wavevectors.", "The remaining notes are on the crystal's structure and ground state.", "Without a U, the gap in r²SCAN of a compound with moments on an open d shell can be several times too narrow."]}, "run_times": {"this_property": ["r²SCAN finite-difference Γ-point phonons with their ground state (14 atoms, 245 k-points, spin-polarised): 34 min on 16 vCPUs (AMD EPYC).", "PBEsol single point (14 atoms, 4×4×4 k-mesh, spin-polarised): 21 s on 4 vCPUs (Intel Xeon).", "Together these used 9.0 vCPU-hours."]}}